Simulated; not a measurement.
{"formula": "SrAlF5", "space_group": "P2_1/c", "property": "band gap", "method": {"name": "HSE06, without phonons or spin–orbit coupling, but for the values that name the coupling", "program": "dft"}, "notes": ["Coordinates of k are in the reciprocal axes of the conventional cell."], "values": {"band_gap_eV": 9.82, "gap_type": "indirect, but nearly direct", "valence_top_at": "zone-boundary point k = (0.5, 0, 0)", "conduction_bottom_at": "Γ", "least_direct_gap_eV": 9.83, "least_direct_gap_at": "Γ", "band_gap_with_spin_orbit_eV": 9.82}, "structure": {"cell": {"a": 8.93, "b": 7.446, "c": 13.425, "beta": 127.51}, "sites": [["Sr", "4e", 0.1752, 0.2183, 0.3595], ["Sr", "4e", 0.2642, 0.7202, 0.5395], ["Al", "4e", 0.2961, 0.206, 0.6641], ["Al", "4e", 0.3052, 0.6962, 0.3133], ["F", "4e", 0.0747, 0.2142, 0.6367], ["F", "4e", 0.1179, 0.7303, 0.1507], ["F", "4e", 0.1517, 0.5616, 0.3314], ["F", "4e", 0.2226, 0.611, 0.8489], ["F", "4e", 0.2295, 0.0511, 0.5428], ["F", "4e", 0.2392, 0.1111, 0.0604], ["F", "4e", 0.3704, 0.0122, 0.7757], ["F", "4e", 0.3978, 0.1628, 0.3023], ["F", "4e", 0.458, 0.6901, 0.7865], ["F", "4e", 0.4906, 0.6811, 0.4766]], "relaxed_in": "r²SCAN", "starting_structure": "a measured one from the Crystallography Open Database"}, "ground_state": {"method": "r²SCAN", "program": "dft", "energy_above_hull_meV_per_atom": 0, "band_gap_eV": 8.43, "magnetic_order": "none"}, "notes_on_the_results": {"notes": ["Spin–orbit coupling doesn't change the gap in r²SCAN on this structure, and so is taken not to change HSE06's."], "on_the_method": {"known_error": "In our tests on 19 halides to which it gave over 6 eV, HSE06 was 2 eV narrower than the measured gap on average."}}, "run_times": {"this_property": ["HSE06 single point with band energies (56 atoms, 8 k-points, bands at 4 k-points): 49 s on 32 vCPUs (AMD EPYC).", "r²SCAN+SOC single point with band energies (56 atoms, 18 k-points, with a search for the band edges over many further k-points): 77 s on 16 vCPUs (AMD EPYC).", "Together these used 47 vCPU-minutes.", "Of these, the runs added for a study of the band edges with spin–orbit coupling (methods run: r²SCAN+SOC) used 21 vCPU-minutes.", "A calculation may also rest on runs that weren't added for it."]}}